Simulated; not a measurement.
{"formula": "LaGa3", "space_group": "P6_3/mmc", "property": "electric field gradients and quadrupole couplings", "method": {"name": "r²SCAN", "program": "dft", "known_error": "In our tests on 74 crystals, 83 quadrupole couplings of various elements lay typically 10% from the measured ones, and within 25% four times in five, though small ones can be far off."}, "notes": ["The gradients are for atoms at rest. Vzz is the tensor's principal value of largest size. A coupling is the size of eQVzz/h, for the isotope's tabulated quadrupole moment Q (Stone, IAEA, INDC(NDS)-0833, 2021)."], "caution": "Some of these results are doubtful; see the notes after them.", "structure": {"cell": {"a": 6.652, "c": 4.515}, "sites": [["La", "2c", "1/3", "2/3", 0.25], ["Ga", "6h", 0.8629, 0.7258, 0.25]], "relaxed_in": "r²SCAN", "starting_structure": "a calculated one from the Open Quantum Materials Database"}, "values": {"sites": {"La": {"Vzz_1e21_V_per_m2": -2.25, "asymmetry": 0.0, "isotope": "139La", "quadrupole_coupling_size_MHz": 11.2, "highest_NQR_line_MHz": 2.4}, "Ga": {"Vzz_1e21_V_per_m2": -1.39, "asymmetry": 0.57, "Vzz_axis": "at right angles to c", "isotope": "69Ga", "quadrupole_coupling_size_MHz": 5.74, "highest_NQR_line_MHz": 3.02}}}, "ground_state": {"method": "r²SCAN", "program": "dft", "energy_above_hull_meV_per_atom": 27, "magnetic_order": "none"}, "notes_on_the_results": {"notes": ["At Ga, a coarser mesh of k-points changes the gradient by 8%.", "By Löwdin's projections, Ga's p orbital along the axis of Vzz holds 0.71 electrons, and the two across it 0.67 each on average. These counts move charge from anions to cations, so they compare only between sites with like neighbours, and to about 0.03 electron. In our tests an imbalance of under 0.2 electron followed the gradient poorly.", "At La, a coarser mesh of k-points may change the gradient by up to a quarter, or by 0.04 × 10²¹ V/m² where it is small.", "The remaining notes are on the crystal's structure and ground state.", "The crystal lies 27 meV per atom above another structure of this formula, one built by analogy with a form of PrZn₃, in space group C2/m."]}, "run_times": {"this_property": ["r²SCAN single point with electric field gradients (8 atoms, 2,646 k-points): 13 s on 16 vCPUs (AMD EPYC).", "r²SCAN single point with electric field gradients (8 atoms, 1,400 k-points): 24 s on 4 vCPUs (AMD EPYC).", "r²SCAN single point (8 atoms, 704 k-points): 21 s on 4 vCPUs (AMD EPYC).", "Together these used 6.5 vCPU-minutes."]}}